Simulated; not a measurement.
{"formula": "SrCaAu3", "space_group": "Cmcm", "property": "Bader charges", "method": {"name": "r²SCAN, with Bader's analysis of the density", "program": "our DFT code", "known_error": "In our tests on over 100 crystals, our DFT code's and VASP's mean charges of an element differed by 0.01 e in the median, and by about 0.3 e at most, in perchlorates, where our DFT code's match a calculation with all the electrons."}, "notes": ["Sites are numbered by element in the order of the structure's list, and are given only where an element's atoms differ by 0.05 e or more.", "A Bader charge is not an oxidation state: in a salt it's usually smaller, and in an alloy it also counts how the atoms share the space.", "Our own script averages the atoms' charges, and gives any maximum of the density on a bond between two like atoms of a non-metal or metalloid to those atoms.", "Electrons between the atoms, as in an electride, count as an atom's unless the density has a maximum there.", "The values leave out spin–orbit coupling."], "structure": {"cell": {"a": 3.978, "b": 28.268, "c": 4.541}, "sites": [["Sr", "4c", 0, 0.0734, 0.25], ["Ca", "4c", 0, 0.7934, 0.25], ["Au", "4c", 0, 0.3757, 0.25], ["Au", "4c", 0, 0.4729, 0.25], ["Au", "4c", 0, 0.6847, 0.25]], "relaxed_in": "r²SCAN", "starting_structure": "a calculated one from the Alexandria database"}, "values": {"mean_charges_e": {"Sr": 1.47, "Ca": 1.41, "Au": -0.96}, "charges_of_unlike_sites_e": {"Au1": -0.88, "Au2": -0.78, "Au3": -1.22}, "mean_basin_volumes_Å3": {"Sr": 19.1, "Ca": 14.5, "Au": 31.4}}, "ground_state": {"method": "r²SCAN", "program": "our DFT code", "energy_above_hull_meV_per_atom": 6, "magnetic_order": "none"}, "run_times": {"this_property": ["Our DFT code, r²SCAN single point with Bader charges (10 atoms, 495 k-points): 16 s on 16 vCPUs (AMD EPYC)."]}}